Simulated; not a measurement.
{"title": "Br* + H* → HBr(g), at an atom of a step's edge and the lower terrace's nearest (C–Br and Si–H) on otherwise H-covered 4H-SiC(0001) with bilayer steps", "sort": "recombinative desorption", "process": "epitaxy on 4H-SiC from the vapour, or its doping, pretreatment or contamination", "equation": "Br* + H* → HBr(g)", "surface": "H-covered 4H-SiC(0001) with bilayer steps: the face that ends in Si, with a strip of the top bilayer, four zigzag chains wide, that runs along ⟨11-20⟩ and repeats every eight. The slab is two atomic layers thinner between the strips. The site is at the edge that ends in atoms with one dangling bond each. At the other edge, a top atom of Si is bonded to the lower terrace, and one of C bears two H. The terraces are far narrower than an off-axis wafer's, and only one of the polytype's two sorts of bilayer is on top. Each dangling bond bears H, except at the reacting site. The site is an atom of a step's edge and the lower terrace's nearest (C and Si), of which the first bears Br and the second H. In the equation, * marks a group on the surface.", "series": [{"series": "recombinative desorption, as the reaction changes (crystal: 4H-SiC; face: (0001) with bilayer steps; cover of the other sites: H; site: an atom of a step's edge and the lower terrace's nearest)", "what_changes": "the reaction", "here": "Br* + H* → HBr(g), at an atom of a step's edge and the lower terrace's nearest (C–Br and Si–H)"}, {"series": "recombinative desorption, as the site changes (reaction: Br* + H* → HBr(g); crystal: 4H-SiC; face: (0001) with bilayer steps; cover of the other sites: H)", "what_changes": "the site", "here": "at an atom of a step's edge and the lower terrace's nearest (C–Br and Si–H)"}, {"series": "recombinative desorption, as the face changes (reaction: Br* + H* → HBr(g); crystal: 4H-SiC; cover of the other sites: H; site: an atom of a step's edge and the lower terrace's nearest)", "what_changes": "the face", "here": "(0001) with bilayer steps, at an atom of a step's edge and the lower terrace's nearest (C–Br and Si–H)"}], "method": {"slab": "The slab has 6 atomic layers, and was built at the bulk's r²SCAN+rVV10 lattice constants. Its lowest two layers are held, as is the underside's ending of H. The top's reconstruction and cover were chosen, and weren't tested against others. For this record DFT relaxed all but the 96 held atoms of the slab's 224 (Si₈₀C₈₀H₆₃Br), in a periodic cell of 12.30 by 21.30 Å at 90° (2.62 nm²) that is 20 Å high.", "dft": "Plane-wave PAW DFT in our DFT code, with a cutoff of 510 eV (around which the plane waves fade out), the single k-point (0.25, 0.25), Gaussian smearing of 0.02 eV and a dipole correction. Each gas is one molecule in a box, at the same cutoff. Structures were converged on r²SCAN+rVV10's own forces, to 0.03 eV/Å unless a doubt says otherwise, by our optimiser, in which a learned potential only chooses the next point. Each energy is then a single point with a search for lower electronic states, magnetic ones included. The values in HSE06-D3(BJ), rev-vdW-DF2 and RPBE are such single points on r²SCAN+rVV10's structures, and not those methods' own minima or saddles. RPBE has no dispersion term, so can put a state that dispersion binds, as it does a large adsorbed molecule, far too high.", "search": "Paths were searched with the potential PET-MAD (PET-MAD-S 1.6, learned from r²SCAN without spin), with D3(BJ) added. From 1 choice of reacting atoms it relaxed 240 poses with the bonds half made, tried to climb from 1 of them to saddles, and drove the bonds from 30 other starts, and found 3 paths, repeats included. One of the lowest paths was then tried in DFT. A path, or another reaction altogether, may exist.", "zero_point_terms": "They are harmonic, from the vibrations of 12 atoms at and around the reacting bonds, with all the others held. Each is for r²SCAN+rVV10's own states, and needn't suit a method whose value is between others."}, "known_errors": ["This sort of step missed our check against measurements. Against 6 measured barriers to the desorption of H₂ from Si, Ge and diamond, and of HCl and HBr from Ge, with zero-point terms added and the lowest of our mechanisms for each, r²SCAN+rVV10 was off by 0.33 eV on average (15% of their mean size), and too high in 4. On the same structures the error was 0.34 eV (15%) in HSE06-D3(BJ), 0.43 eV (19%) in rev-vdW-DF2, 0.49 eV (21%) in RPBE. Of 8 differences over 0.3 eV between those cases, r²SCAN+rVV10 had the right sign in 8, and was off by 0.63 eV (39%) on average. Most of the references rest on desorption peaks with an assumed prefactor, and are uncertain by about 15%. The largest misses, on diamond, are each for one mechanism. ", "In 94 random steps of this kind, a second search with two to four times the tries found a path more than 0.1 eV lower, or one with no barrier, in 6, where barriers averaged 1.0 eV. Six slower ones hadn't ended, and neither search can find a mechanism that wasn't among its routes.", "On our structures, mostly of non-metals, VASP's single points repeated 133 of r²SCAN+rVV10's barriers to 0.008 eV on average (1% of their mean size), and 159 reaction energies to 0.012 eV (1%). A finer k-mesh moved such values by under 0.01 eV on average (under 1%), and by 0.17 eV at most.", "Energies are electronic ones, extrapolated to no smearing, with no zero-point, thermal or entropy terms and no spin–orbit coupling. They hold for this slab and coverage, and the slab's size wasn't varied for this case."], "doubts": ["Some of these results are doubtful; see the notes after them."], "reacting_bonds": {"where_the_product's_search_began": "the two groups join and leave", "bonds_to_form": ["Br224–H223"], "bonds_to_break": ["Si50–H223"], "bonds_free_to_break_or_stay": ["C30–Br224"]}, "outcome": "No path for this step was found, so the barrier is unknown. One search ended thus: “The path has a hump, at which no saddle was found.” The product is the lowest that a separate search with the potential found, relaxed by DFT.", "values": [{"quantity": "barrier", "definition": "No path was found.", "eV": null}, {"quantity": "reaction energy", "definition": "The energy of the products apart less that of the surface before the step. It's negative where the step releases energy. The surface after is the lowest of 2 relaxed forms.", "eV": {"r²SCAN+rVV10": 2.57, "HSE06-D3(BJ)": 2.88, "rev-vdW-DF2": 2.63, "RPBE": 1.91}, "agreement": "The slab's 3 methods with dispersion agree on the sign, and span 0.31 eV, or 12% of r²SCAN+rVV10's value. RPBE, without dispersion, has the same sign as r²SCAN+rVV10.", "zero_point_term_to_add_eV": {"r²SCAN+rVV10": -0.13}}], "states": {"about": "All of these are r²SCAN+rVV10's, unless a key names another method. An atom's number is its place in the cell, and a bonded neighbour is any atom within about 1.3 times the sum of the covalent radii, which at a saddle can be a mere contact. Energies count from the surface before the step, with any arriving gas far away. Stiff vibrations are the harmonic ones above 1300 cm⁻¹, of the atoms around the reacting bonds alone. Bader's charges are left out where their basins were doubtful, and on a slab with covalent bonds between like atoms, where their signs can mislead. Löwdin's are on another scale, and are too positive by the electrons that their orbitals miss, as their mean shows. Atoms' moments are Hirshfeld's. A slab's gap and edges are those of the whole thin slab at its k-points, surface states and underside included, so they aren't the material's own. Those points omit Γ, so they can overstate even the slab's gap, and serve only to compare states. Where a molecule has no bound empty level, its LUMO is a state of its box. The dipole is the whole cell's, and is positive where its positive end is on top.", "in_order": [{"state": "the surface before the step", "is": "a minimum", "energy_eV": 0.0, "lengths_Å": {"Br224–H223": 2.69, "Si50–H223": 1.48, "C30–Br224": 2.01}, "stiff_vibrations_per_cm": [2198, 2204, 2257], "bonded_neighbours_Å": {"C30": "Si15 1.88, Si14 1.88, Si46 1.92, Br224 2.01", "Si50": "H223 1.48, C85 1.87, C86 1.88, C82 1.89", "H223": "Si50 1.48", "Br224": "C30 2.01"}, "loewdin_charges_e": {"C30": -0.75, "Si50": 0.96, "H223": -0.11, "Br224": 0.0, "mean of all atoms": 0.04}, "gap_eV": {"r²SCAN+rVV10": 3.32, "HSE06-D3(BJ)": 3.95}, "band_edges_from_the_vacuum_eV": {"r²SCAN+rVV10": {"highest_filled": -6.0, "lowest_empty": -2.68}, "HSE06-D3(BJ)": {"highest_filled": -6.38, "lowest_empty": -2.43}}, "dipole_e_Å": -2.45}, {"state": "the surface after the step", "is": "a minimum", "stiff_vibrations_per_cm": [2176, 2184], "bonded_neighbours_Å": {"C30": "Si46 1.84, Si14 1.84, Si15 1.85", "Si50": "C82 1.88, C86 1.88, C85 1.88"}, "loewdin_charges_e": {"C30": -0.8, "Si50": 0.83, "mean of all atoms": 0.04}, "moments_muB": {"cell": 0.0, "C30": 0.57, "Si50": -0.55}, "gap_eV": {"r²SCAN+rVV10": 1.09, "HSE06-D3(BJ)": 1.58}, "band_edges_from_the_vacuum_eV": {"r²SCAN+rVV10": {"highest_filled": -5.35, "lowest_empty": -4.26}, "HSE06-D3(BJ)": {"highest_filled": -5.56, "lowest_empty": -3.98}}, "dipole_e_Å": -2.43}, {"state": "the leaving gas", "is": "a molecule of HBr", "lengths_Å": {"Br224–H223": 1.42}, "stiff_vibrations_per_cm": [2635], "bonded_neighbours_Å": {"H223": "Br224 1.42", "Br224": "H223 1.42"}, "loewdin_charges_e": {"H223": 0.22, "Br224": -0.14, "mean of all atoms": 0.04}, "homo_lumo_gap_eV": {"r²SCAN+rVV10": 6.8, "HSE06-D3(BJ)": 7.32}}]}, "structures": {"about": "Positions in Å of the reacting groups and the atoms that hold them, with the vacuum along +z. The slab is periodic in its plane, so two bonded atoms may be printed a cell apart. The minima and saddles are r²SCAN+rVV10's.", "the surface before the step": "Si14 3.05 8.71 12.77; Si15 6.18 8.71 12.77; C30 4.61 9.57 12.17; Si46 4.61 9.77 10.26; Si50 3.06 12.45 10.20; C82 3.07 10.65 9.62; C85 1.53 13.33 9.58; C86 4.61 13.32 9.60; H223 2.97 12.54 11.67; Br224 4.61 11.20 13.34", "the surface after the step": "Si14 3.06 8.79 12.76; Si15 6.15 8.79 12.76; C30 4.61 9.52 12.06; Si46 4.61 9.75 10.24; Si50 3.08 12.41 10.19; C82 3.07 10.63 9.60; C85 1.54 13.32 9.61; C86 4.62 13.32 9.60"}, "notes_on_the_results": {"doubts": ["A further relaxation, which began with an unpaired electron on each lone dangling bond, lowered the surface after the step by 0.19 eV in r²SCAN+rVV10, and the values use that form. The way to it wasn't calculated, and any other state with two such bonds may be too high by about as much."]}, "run_times": ["relaxations with the learned potential PET-MAD and D3(BJ) (224 atoms): 97 s on 8 vCPUs (AMD EPYC).", "search for the step's paths with the learned potential PET-MAD and D3(BJ), 2 runs (224 atoms): 6,477 to 11,968 s each on 16 vCPUs (AMD EPYC, Intel Xeon).", "search for the lowest product with the learned potential PET-MAD and D3(BJ) (224 atoms): 315 s on 16 vCPUs (AMD EPYC).", "r²SCAN+rVV10 relaxation in our DFT code, with the learned potential PET-MAD choosing the steps, 6 runs (222 to 224 atoms): 81 to 299 s each on 16 vCPUs (AMD EPYC, Intel Xeon).", "r²SCAN+rVV10 single point in our DFT code, with a search for lower electronic states, 6 runs (222 to 224 atoms): 150 to 538 s each on 16 vCPUs (AMD EPYC).", "r²SCAN+rVV10 relaxation of a molecule in our DFT code, with the learned potential PET-MAD choosing the steps (2 atoms): 27 s on 8 vCPUs (AMD EPYC).", "r²SCAN+rVV10 single point of a molecule in our DFT code, with a search for lower electronic states (2 atoms): 24 s on 8 vCPUs (AMD EPYC).", "rev-vdW-DF2 single point of a molecule in our DFT code, with a search for lower electronic states (2 atoms): 17 s on 8 vCPUs (AMD EPYC).", "RPBE single point of a molecule in our DFT code, with a search for lower electronic states (2 atoms): 9 s on 8 vCPUs (AMD EPYC).", "HSE06-D3(BJ) single point of a molecule in our DFT code, with a search for lower electronic states (2 atoms): 19 s on 8 vCPUs (AMD EPYC).", "rev-vdW-DF2 single point in our DFT code, with a search for lower electronic states, 2 runs (222 to 224 atoms): 142 to 267 s each on 16 vCPUs (AMD EPYC, Intel Xeon).", "RPBE single point in our DFT code, with a search for lower electronic states, 2 runs (222 to 224 atoms): 102 to 175 s each on 16 vCPUs (AMD EPYC, Intel Xeon).", "HSE06-D3(BJ) single point in our DFT code, with a search for lower electronic states (224 atoms): 25 s on one H200.", "HSE06-D3(BJ) single point in our DFT code, with a search for lower electronic states (222 atoms): 828 s on 16 vCPUs (AMD EPYC).", "r²SCAN+rVV10 force constants by finite differences in our DFT code, 2 runs (222 to 224 atoms): 1,261 to 2,694 s each on 16 vCPUs (AMD EPYC).", "r²SCAN+rVV10 force constants by finite differences in our DFT code (2 atoms): 35 s on 8 vCPUs (AMD EPYC).", "r²SCAN+rVV10 search for saddles and their ends in our DFT code, with the learned potential PET-MAD choosing the steps (224 atoms): 7,955 s on 16 vCPUs (AMD EPYC)."]}